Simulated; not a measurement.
{"formula": "Zr15VO32", "space_group": "P1", "property": "surface energy and band edges", "of": {"face": "(1 2 -2)", "terminations": ["O, with 4 O at 0.50 Å beneath it as cut", "3 O, with 2 O at 0.34 Å beneath it as cut"]}, "method": {"name": "r²SCAN+U (U = 1 eV on V) on a slab", "program": "dft"}, "notes": ["The cut breaks 13.4 Zr–O (2.01 to 2.33 Å) and 0.6 V–O (2.29 Å) bonds per nm², for the two new faces together.", "The slab's two sides differ, so its energy and stress are their means, and any pair of numbers is in the order of the terminations.", "With a U, the d or f electrons at a face may have several states, and no other was sought.", "The slab is bare and stoichiometric. A learned potential (PET-OMat) chose its cut.", "The remaining notes are on the crystal's structure and ground state.", "r²SCAN+U can choose the wrong magnetic order, or give one to a crystal that really has none.", "A U can give moments to a compound with one d electron that really has none, as it does the metal SrVO₃, and VO₂, whose ions really pair."], "caution": "Some of these results are doubtful; see the notes after them.", "structure": {"cell": {"a": 5.176, "b": 10.287, "c": 10.709, "alpha": 98.96, "beta": 90.37, "gamma": 90.63}, "sites": [["Zr", "1a", 0, 0, 0], ["Zr", "1a", 0.0085, 0.0003, 0.5019], ["Zr", "1a", -0.002, 0.5074, 0.0067], ["Zr", "1a", 0.4194, 0.997, 0.7527], ["Zr", "1a", 0.4226, 0.5014, 0.254], ["Zr", "1a", 0.4222, 0.0012, 0.2502], ["Zr", "1a", 0.4922, 0.7256, 0.0388], ["Zr", "1a", 0.5141, 0.223, 0.5391], ["Zr", "1a", 0.5067, 0.7232, 0.5465], ["Zr", "1a", 0.5066, 0.2296, 0.0397], ["Zr", "1a", 0.914, 0.7165, 0.7937], ["Zr", "1a", 0.9181, 0.7271, 0.2932], ["Zr", "1a", 0.9265, 0.225, 0.7896], ["Zr", "1a", 0.9265, 0.2259, 0.2897], ["Zr", "1a", 1.0089, 0.5026, 0.5065], ["V", "1a", 0.4219, 0.4804, 0.7384], ["O", "1a", 0.1376, 0.8944, 0.8248], ["O", "1a", 0.1421, 0.8961, 0.3256], ["O", "1a", 0.1501, 0.3947, 0.3271], ["O", "1a", 0.1781, 0.4075, 0.8179], ["O", "1a", 0.2149, 0.14, 0.6591], ["O", "1a", 0.2068, 0.6373, 0.1666], ["O", "1a", 0.2091, 0.1404, 0.1577], ["O", "1a", 0.22, 0.6283, 0.6684], ["O", "1a", 0.1743, 0.6532, 0.9271], ["O", "1a", 0.2181, 0.1406, 0.9074], ["O", "1a", 0.2177, 0.6392, 0.4149], ["O", "1a", 0.2247, 0.1386, 0.4082], ["O", "1a", 0.2849, 0.3978, 0.0721], ["O", "1a", 0.284, 0.8942, 0.5755], ["O", "1a", 0.2768, 0.897, 0.0758], ["O", "1a", 0.304, 0.3962, 0.5751], ["O", "1a", 0.6594, 0.3396, 0.7161], ["O", "1a", 0.6399, 0.8323, 0.2186], ["O", "1a", 0.6502, 0.3342, 0.2162], ["O", "1a", 0.6449, 0.8319, 0.7193], ["O", "1a", 0.6702, 0.5839, 0.879], ["O", "1a", 0.7074, 0.0919, 0.882], ["O", "1a", 0.7087, 0.5877, 0.3862], ["O", "1a", 0.712, 0.0883, 0.3835], ["O", "1a", 0.7261, 0.092, 0.6354], ["O", "1a", 0.7248, 0.5863, 0.6343], ["O", "1a", 0.7179, 0.0906, 0.1324], ["O", "1a", 0.7175, 0.5912, 0.1341], ["O", "1a", 0.7821, 0.8321, 0.4701], ["O", "1a", 0.7671, 0.8337, 0.9665], ["O", "1a", 0.7946, 0.3299, 0.4688], ["O", "1a", 0.7941, 0.3325, 0.9624]], "relaxed_in": "r²SCAN+U (U = 1 eV on V)", "starting_structure": "a calculated one from the Materials Project", "slab": {"atoms": 288, "thickness_A": 18.9, "surface_cell": {"a": 13.64, "b": 14.67, "gamma": 116.9}}}, "values": {"mean_surface_energy_J_per_m2": null, "ionisation_energy_eV": null, "electron_affinity_eV": null}, "ground_state": {"method": "r²SCAN+U", "program": "dft", "energy_above_hull_meV_per_atom": 17, "magnetic_order": "ferromagnetic", "kind_of_order_is_decided_in_this_method": false}, "notes_on_the_results": {"notes": ["As cut, the slab has an electric field inside, from a polar cut or from charge that passes between its sides, and it wasn't relaxed. Another termination of this face needn't have one. Such a field tilts a slab's levels, and makes its energy depend on its thickness. So its figures are unreliable, and none is given as a value.", "The remaining notes are on the crystal's structure and ground state.", "The magnetic order is undecided, since the lowest states are too close to rank with confidence."], "on_the_method": {"known_error": "None applies, since it gives no value."}}, "run_times": {"this_property": ["The learned potential PET-OMat, first guess at the structure, which DFT may not use (48 atoms): 23 s on 4 vCPUs (AMD EPYC).", "The learned potential PET-OMat, screening and relaxations of candidate slabs, 12 runs: from 8 s (at most 96 atoms) to 13 min (at most 200 atoms, 15 faces) on 16 vCPUs, summing to 43 min.", "r²SCAN+U single point, 14 runs (spin-polarised): from 36 s (48 atoms, 28 k-points) to 43 min (288 atoms, 4 k-points, cell with vacuum) on 16 vCPUs, summing to 3.0 h.", "r²SCAN+U single point, 5 runs (spin-polarised): from 5.2 min (48 atoms, 432 k-points) to 2.1 h (288 atoms, 22 k-points, cell with vacuum) on 32 vCPUs, summing to 4.0 h.", "r²SCAN+U single point, unfinished (288 atoms, 16 k-points, spin-polarised, cell with vacuum): 32 min on 32 vCPUs (AMD EPYC).", "r²SCAN+U single point with band energies (48 atoms, 12 k-points, bands at 1 k-point, spin-polarised): 18 s on 16 vCPUs (AMD EPYC).", "HSE06 single point with band energies (48 atoms, 12 k-points, bands at 3 k-points, spin-polarised): 4.2 min on 32 vCPUs (Intel Xeon).", "Together these used 205 vCPU-hours.", "These runs were for 8 cuts of its faces together."]}}